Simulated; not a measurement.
{"formula": "NiSbBO5", "space_group": "C2/c", "property": "band gap", "method": {"name": "HSE06, without phonons or spin–orbit coupling, but for the values that name the coupling", "program": "dft", "known_error": "In our tests on 44 magnetic insulators of 3d metals, HSE06 missed the measured gap, mostly an edge of absorption, by 0.7 eV on average, and was usually too wide."}, "notes": ["Excitations within a partly filled d shell can absorb light far below this gap.", "That is with the moments along c, and is only an estimate, since a magnet's band edges may be other states in the two methods.", "The remaining notes are on the crystal's structure and ground state.", "r²SCAN+U can choose the wrong magnetic order, or give one to a crystal that really has none."], "structure": {"cell": {"a": 6.263, "b": 7.943, "c": 7.098, "beta": 115.38}, "sites": [["Ni", "4e", 0, 0.3529, 0.25], ["Sb", "4a", 0, 0, 0], ["B", "4e", 0, 0.6845, 0.25], ["O", "4e", 0, 0.1056, 0.25], ["O", "8f", 0.1238, 0.2095, 0.6563], ["O", "8f", 0.1633, 0.4361, 0.9086]], "relaxed_in": "r²SCAN+U (U = 2.4 eV on Ni)", "starting_structure": "a calculated one from the Alexandria database"}, "values": {"band_gap_eV": 4.64, "gap_type": "direct", "valence_top_at": "Γ", "conduction_bottom_at": "Γ", "least_direct_gap_eV": 4.64, "band_gap_with_spin_orbit_eV": 4.62, "sizes_of_the_largest_moments_within_atomic_spheres_μB": {"Ni": 1.7}}, "ground_state": {"method": "r²SCAN+U", "program": "dft", "energy_above_hull_meV_per_atom": 137, "band_gap_eV": 3.43, "band_gap_with_spin_orbit_eV": 3.41, "magnetic_order": "antiferromagnetic"}, "notes_on_the_results": {"notes": ["The gap with spin–orbit coupling is HSE06's, less the 0.02 eV that the coupling takes from the gap in r²SCAN+U on this structure."]}, "run_times": {"this_property": ["HSE06 single point with band energies (16 atoms, 45 k-points, bands at 6 k-points, spin-polarised): 53 s on 16 vCPUs (AMD EPYC)."]}}